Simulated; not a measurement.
{"formula": "Gd5Pb3", "space_group": "P6_3/mcm", "property": "orbital make-up of the electronic states", "method": {"name": "r²SCAN, with Löwdin's projections of the states", "program": "our DFT code", "known_error": "In our tests on 61 crystals, our DFT code and VASP agreed within 0.05 eV on a centre and 1 point on a share nine times in ten, but another choice of orbitals often changes a share by 10 to 60% of itself, and typically moves a centre by 0.1 eV, or by 0.3 for an early metal's d and 0.7 for a metal's p."}, "notes": ["Our DFT code projects the states on free atoms' orbitals, made orthogonal by Löwdin's method, and our own script averages over energy, so counts and shares are approximate.", "A shell's centre is the mean energy of the middle 80% of its filled states, over all its element's atoms, and its marks are the means around their 10% and 90% points. Its count includes its share of the bonds, so a formally empty shell has one too.", "r²SCAN puts Gd's filled 4f states about 3 eV too high, and its empty ones too low.", "Energies are from the Fermi level, and states are counted down to −12 eV, or −17 for Gd 5d, Pb 6s and Pb 6p. A shell may have gaps between its marks, so its centre is a mean and needn't be a level. Weight in a distant band can pull a mark far out, and the centre too.", "Densities of states are of both spins, and are converged to about 5%, except beside narrow peaks and in dips. Those at the Fermi level are averaged over about 0.1 eV, so beside a steep edge they take in its tail.", "The rest of the states lies in shells that aren't named, such as most elements' outer s, or in no orbital, as between the atoms. Most metals' empty p shells aren't projected on, so their neighbours' counts and shares take in part of that weight.", "The d shell of Gd is wide enough to take in part of the neighbours' states, so its weight in the filled states and at the Fermi level can be too high.", "These states are calculated without spin–orbit coupling, which would split Gd 4f and Pb 6p.", "The remaining notes are on the crystal's structure and ground state.", "r²SCAN can choose the wrong magnetic order in a metal."], "structure": {"cell": {"a": 9.24, "c": 6.613}, "sites": [["Gd", "4d", "1/3", "2/3", 0], ["Gd", "6g", 0.259, 0, 0.25], ["Pb", "6g", 0.6166, 0, 0.25]], "relaxed_in": "r²SCAN", "starting_structure": "a calculated one from the Materials Project"}, "values": {"filled_shells": {"Gd 5d": {"electrons_per_atom": 2.0, "centre_eV": -1.5, "lower_mark_eV": -6.0, "upper_mark_eV": -0.3}, "Gd 4f": {"electrons_per_atom": 7.0, "centre_eV": -5.67, "lower_mark_eV": -5.8, "upper_mark_eV": -5.4}, "Pb 6s": {"electrons_per_atom": 1.4, "centre_eV": -8.55, "lower_mark_eV": -9.1, "upper_mark_eV": -7.2}, "Pb 6p": {"electrons_per_atom": 3.1, "centre_eV": -1.73, "lower_mark_eV": -3.2, "upper_mark_eV": -0.6}}, "states_at_the_fermi_level_per_eV_per_atom": 0.3, "mean_states_per_eV_per_atom_in_ranges_from_the_fermi_level": {"−1.5 to 0 eV": 0.92, "−0.3 to 0 eV": 0.5, "0 to 0.3 eV": 0.29, "0 to 1.5 eV": 2.28}, "shares_at_the_fermi_level_percent": {"Gd 5d": 88, "Pb 6p": 7, "Gd 4f": 1, "the rest": 4}, "states_at_the_fermi_level_per_eV_per_atom_of_its_element": {"Gd 5d": 0.43, "Gd 4f": 0.004, "Pb 6s": 0.003, "Pb 6p": 0.056}}, "ground_state": {"method": "r²SCAN", "program": "our DFT code", "energy_above_hull_meV_per_atom": 0, "magnetic_order": "ferromagnetic"}, "notes_on_the_results": {"notes": ["Within 1.5 eV of the Fermi level the density of states, per eV and atom and averaged over about 0.1 eV, is highest (10.00) at +1.35 eV. Within 1.5 eV of the Fermi level it is lowest (0.25) at +0.10 eV."]}, "run_times": {"this_property": ["Our DFT code, r²SCAN single point with density of states (16 atoms, 150 k-points, 640-point k-mesh for the density of states, spin-polarised): 2.0 min on 16 vCPUs (AMD EPYC)."]}}